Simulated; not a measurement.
{"formula": "Rb6Br5F", "space_group": "C2/m", "property": "effective masses", "method": {"name": "r²SCAN+rVV10 without spin–orbit coupling or phonons, as the bare bands' conductivity masses, averaged over each edge's carriers at 300 K", "program": "The DFT code and BoltzTraP2 26.3.1", "known_error": "We have no test on bands as narrow as its holes', whose masses depend strongly on the functional, and whose real carriers often hop as small polarons, while in our tests the electrons' masses of 12 semiconductors were 8% off HSE06's."}, "notes": ["A carrier's mass is the harmonic mean over directions.", "The distance to the next band is the least at one k-point, among the states within 0.1 eV of the edge.", "The remaining notes are on the crystal's structure and ground state.", "The gap of a halide in r²SCAN+rVV10 is typically 25 to 35% too narrow, by our tests."], "structure": {"cell": {"a": 8.159, "b": 14.104, "c": 8.118, "beta": 109.74}, "sites": [["Rb", "4i", 0.28, 0, 0.7324], ["Rb", "8j", 0.2268, 0.3492, 0.7299], ["Br", "2a", 0, 0, 0], ["Br", "4g", 0, 0.3238, 0], ["Br", "4h", 0, 0.1649, 0.5], ["F", "2d", 0, 0.5, 0.5]], "relaxed_in": "r²SCAN+rVV10", "starting_structure": "a calculated one from the Alexandria database"}, "values": {"electron_mass_mₑ": 0.4, "electron_density_of_states_mass_mₑ": 0.39, "effective_density_of_conduction_states_at_300_K_per_cm3": 6.2e+18, "conduction_bottom_at": "Γ", "distance_to_the_next_conduction_band_eV": 1.86, "hole_mass_mₑ": 4.5, "hole_masses_by_direction_mₑ": {"at 7° from a": 3.9, "along b": 4.2, "at 7° from the normal to the ab plane": 5.8}, "hole_density_of_states_mass_mₑ": 6.6, "effective_density_of_valence_states_at_300_K_per_cm3": 4.2e+20, "valence_top_at": "Γ", "distance_to_the_next_valence_band_eV": 0.0}, "ground_state": {"method": "r²SCAN+rVV10", "program": "dft", "energy_above_hull_meV_per_atom": 43, "magnetic_order": "none"}, "notes_on_the_results": {"notes": ["Two bands meet at the valence top, to within 5 meV."]}, "run_times": {"this_property": ["r²SCAN+rVV10 single point with band energies, 5 runs (12 atoms, 3×3×3 k-mesh): from 5 s (bands at 136 k-points) to 55 s (bands at 320 k-points) on 16 vCPUs, summing to 1.9 min.", "r²SCAN+rVV10 single point with band energies (12 atoms, 3×3×3 k-mesh, bands at 16 k-points): 19 s on 4 vCPUs (Intel Xeon).", "BoltzTraP2, band interpolation and Boltzmann transport (12 atoms, 10 bands, 415 irreducible k-points): 20 s on 4 vCPUs (AMD EPYC).", "Together these used 33 vCPU-minutes."]}}